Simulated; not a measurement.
{"formula": "Cu2MgSiTe3S", "space_group": "Cm", "property": "point defect", "of": {"defect": "S vacancy"}, "method": {"name": "DD-RSH-CAM supercell at one k-point, with the atoms held where r²SCAN+rVV10 left them after a search in PBEsol, and corrected for its size", "program": "VASP 6.6.1, with our DFT code for the band gap and the permittivities, our DFT code for the step to the valence-band top, and pydefect 0.10.1 for the correction", "known_error": "Seven anion vacancies' levels were 0.2 eV from measured ones on average. Any check of this hybrid's levels against measurement, here or in the notes, used r²SCAN's step from the supercell's highest filled level to the valence-band top. None was repeated with the hybrid's own step, which is used here. That step is calculated in our DFT code, and is taken to be the same in VASP."}, "notes": ["Charges from +2 to −2 were calculated, in a supercell of 48 atoms whose images lie 10.9 Å apart. There, at one mean-value k-point, away from Γ, VASP relaxed 13 defect structures with PBEsol, and then, with r²SCAN+rVV10, the best at each charge that the defect held. A relaxation stops, often at its first step in the second functional, once it is predicted to gain under 4 meV more in the first or 8 meV in the second, and that gain is counted. One that runs out of steps may have up to 50 meV left. The size correction (after Kumagai and Oba) uses a static permittivity of 9.8 to 10.7 by axis.", "The remaining notes are on the crystal's structure and ground state.", "r²SCAN+rVV10 puts Cu's and Ag's filled d levels too high, so such a compound's gap is typically 0.6 to 1.1 eV too narrow, and can close."], "caution": "Some of these results are doubtful; see the notes after them.", "structure": {"cell": {"a": 8.384, "b": 8.391, "c": 6.968, "beta": 125.8}, "sites": [["Cu", "4b", 0, 0.225, 0], ["Mg", "2a", 0.4545, 0, 0.4455], ["Si", "2a", 0.0048, 0, 0.4664], ["Te", "2a", 0.6314, 0, 0.2041], ["Te", "4b", 0.1253, 0.2365, 0.7413], ["S", "2a", 0.0916, 0, 0.2256]], "relaxed_in": "r²SCAN+rVV10", "starting_structure": "a calculated one from the Open Quantum Materials Database"}, "values": {"host_band_gap_eV": 1.97, "stable_charges": [0, -1, -2], "transition_levels": [{"charges": "0/-1", "above_valence_band_eV": 1.59, "below_conduction_band_eV": 0.38}, {"charges": "-1/-2", "above_valence_band_eV": 1.82, "below_conduction_band_eV": 0.15}]}, "ground_state": {"method": "r²SCAN+rVV10", "program": "our DFT code", "energy_above_hull_meV_per_atom": 87, "magnetic_order": "none"}, "notes_on_the_results": {"notes": ["VASP then ran DD-RSH-CAM on three of the defect's structures and on the perfect cell, with the atoms held. Those are the states that were stable in r²SCAN or might become so, and the hybrid hasn't tested any other charge. The valence-band top is the perfect cell's highest level, moved by DD-RSH-CAM's own step from its k-point to the true top, and the gap of 2.0 eV is DD-RSH-CAM's by our DFT code. These values leave out spin–orbit coupling, which narrows the ground state's gap by 0.08 eV. The step from the perfect cell's highest filled level to the valence-band top is 0.31 eV, by two DD-RSH-CAM runs in our DFT code on r²SCAN+rVV10's structures: the perfect supercell at its one k-point, and the crystal's own cell on a k-mesh. Having only one k-point shifts that level, usually downwards through the exact exchange, and counting the step from it cancels that error. DD-RSH-CAM's share of exact exchange falls from 100% at short range to 12% at long range, which is the inverse of the crystal's electronic permittivity, and is half way between at 0.4 Å. In our tests DD-RSH-CAM gives Cu₂O its measured gap, but makes those of CuCl, CuBr and CuI 0.5 to 0.8 eV too wide.", "As the Fermi level rises through the gap, the defect's charge goes from 0 to −1, then −2. (0/−1) lies 1.59 eV above the valence-band top and 0.38 eV below the conduction-band bottom. (−1/−2) lies 1.82 eV above the valence-band top and 0.15 eV below the conduction-band bottom. No positive state was found to be stable in the gap.", "Counting from the valence-band top, the study from r²SCAN+rVV10's energies, in HSE06's gap of 1.7 eV, has (0/−1) at 1.28 eV; (−1/−2) at 1.57 eV. That puts (0/−1) 0.44 eV and (−1/−2) 0.15 eV below HSE06's conduction-band bottom.", "At a charge of 0, its nearest Si (at first 2.18 Å away) moves about 0.4 Å inwards, its 2 nearest Cu (at first 2.28 Å away) move by up to 0.7 Å outwards and 0.8 Å inwards, and its nearest Mg (at first 2.48 Å away) moves about 0.35 Å inwards. At a charge of −1, with one unpaired electron and 75% of the atoms' spin on two Cu, one Si, four Te and one Mg, one Cu atom nearby moves 1.6 Å towards the site, and then has 1 Si at 2.34 Å, 1 Cu at 2.44 Å and 1 Mg at 2.65 Å. At a charge of −2, one Cu atom nearby moves 1.9 Å, into the empty site, and then has 1 Si at 2.25 Å, 1 Cu at 2.35 Å and 1 Mg at 2.56 Å.", "At a charge of 0, DD-RSH-CAM leaves a force of 0.8 eV/Å, net of any in the perfect cell, on an atom, so that state might gain up to some tenths of an eV by relaxing.", "That near the conduction-band bottom, and at so high a charge, (−1/−2) may not lie in the gap at all, given the error of the correction for the cell's size.", "At a charge of −2 it has in effect become Cu on S's site beside a vacancy of Cu. No barrier to that change was calculated, so a plain vacancy may persist, with other levels. Only the nearest neighbours are listed, so longer bonds may be left out.", "The charge −1 is stable by only 0.11 eV, which is within this method's error, so it may not be stable at all."]}, "run_times": {"this_property": ["Our DFT code, r²SCAN DFPT permittivity and Born charges with their ground state (8 atoms, 120 k-points, further k-points of its own for the field's response): 58 s on 16 vCPUs (AMD EPYC).", "Our DFT code, RPA@r²SCAN dielectric matrix at one q-point with its ground state (8 atoms, 4 k-points, 829 empty bands, 150 eV screening cutoff): 26 s on 16 vCPUs (AMD EPYC).", "Our DFT code, DD-RSH-CAM single point (8 atoms, 75 k-points): 1.7 min on 16 vCPUs (AMD EPYC).", "Our DFT code, DD-RSH-CAM's screened stand-in single point with band energies (8 atoms, 75 k-points, bands at 5 k-points): 2.4 min on 16 vCPUs (AMD EPYC).", "Our DFT code, r²SCAN single point, 2 runs (8 atoms): 10 s (60 k-points) and 24 s (200 k-points) on 4 vCPUs (AMD EPYC).", "Our DFT code, r²SCAN single point with band energies, 2 runs (8 atoms, 60 k-points): 10 s (bands at 21 k-points) and 30 s (bands at 106 k-points) on 4 vCPUs (AMD EPYC).", "Our DFT code, HSE06 single point with band energies (8 atoms, 75 k-points, bands at 5 k-points): 2.0 min on 16 vCPUs (AMD EPYC).", "Our DFT code, r²SCAN single point with band energies (8 atoms, 100 k-points, bands at 4 k-points): 13 s on 4 vCPUs (AMD EPYC).", "Our DFT code, r²SCAN DFPT Γ-point phonons, permittivity and Born charges with their ground state (8 atoms, 120 k-points, further k-points of its own for the field's response): 71 s on 16 vCPUs (AMD EPYC).", "pydefect, finite-size charge corrections, 13 runs: 2 to 3 s each on 4 vCPUs (AMD EPYC), summing to 30 s.", "Our DFT code, DD-RSH-CAM single point of the perfect supercell for the step to the valence-band top (48 atoms, 1 k-point): 20 s on 16 vCPUs (Intel Xeon).", "Our DFT code, DD-RSH-CAM single point with band edges for the step to the valence-band top (8 atoms, 125 k-points): 36 s on 16 vCPUs (Intel Xeon).", "Its runs, timed or not, include those on the perfect crystal, and the semilocal search for the defect's structures."]}}